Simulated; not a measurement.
{"formula": "CaNi(SO4)2", "space_group": "C2/m", "property": "infrared spectrum", "method": {"name": "r²SCAN+U (U = 2.4 eV on Ni), from the harmonic vibrations at Γ and the Born charges, with those charges from Berry phases, and with the electronic permittivity in HSE06", "program": "dft", "known_error": "In our tests of r²SCAN on 200 measured infrared and Raman lines of 41 crystals, half of the frequencies were within 1.6% and nine in ten within 7%, soft ones worst, but no intensity was compared with a measurement; none of those tests was on a magnet."}, "notes": ["In our tests HSE06's electronic permittivity was 5% below the measured one in MnO, and 7 to 25% below PBEsol+U's in four oxides.", "By symmetry, the optical modes are 9Ag + 6Bg, seen in Raman spectra alone; and 7Au + 11Bu, seen in infrared spectra alone.", "Only a few kinds of bond are examined in naming a mode's motion, so it may also stretch others.", "The magnetic order has less symmetry than the atoms, and the modes are averaged over its domains, so any splitting that it causes is left out.", "The lines are at their harmonic, transverse frequencies, and a negative one is imaginary. Stability away from Γ wasn't calculated. Intensities are areas, averaged over directions and for a mole of the formula as it's written. A relative one has the largest as 100, and is null where symmetry forbids the line. Brackets give the direction of the field that is absorbed. Only the main shares of the kinetic energy are given.", "The remaining notes are on the crystal's structure and ground state.", "In our tests on oxides of divalent Mn or Ni, the gap in r²SCAN with a U was mostly too narrow, by up to 1.8 eV.", "r²SCAN+U can choose the wrong magnetic order, or give one to a crystal that really has none."], "caution": "Some of these results are doubtful; see the notes after them.", "values": {"infrared_active_lines": 18, "strongest_line_cm-1": 1025, "its_intensity_km_per_mol": 2296, "total_intensity_km_per_mol": 7752, "highest_polar_longitudinal_frequency_cm-1": 1284, "lines": [{"frequency_cm-1": -27, "symmetry": "Au (∥ b)", "relative_intensity": 4, "raman_active": false, "kinetic_energy": "O 64%, Ca 34%", "motion": "turns SO₄ groups"}, {"frequency_cm-1": 138, "symmetry": "Bg", "relative_intensity": null, "raman_active": true, "kinetic_energy": "O 100%", "motion": "turns SO₄ groups"}, {"frequency_cm-1": 141, "symmetry": "Ag", "relative_intensity": null, "raman_active": true, "kinetic_energy": "O 77%, S 23%", "motion": "shifts SO₄ groups"}, {"frequency_cm-1": 146, "symmetry": "Bu (⊥ b)", "relative_intensity": 1, "raman_active": false, "kinetic_energy": "O 39%, Ca 37%, Ni 23%"}, {"frequency_cm-1": 147, "symmetry": "Au (∥ b)", "relative_intensity": 0, "raman_active": false, "kinetic_energy": "O 47%, Ni 31%, Ca 22%"}, {"frequency_cm-1": 171, "symmetry": "Ag", "relative_intensity": null, "raman_active": true, "kinetic_energy": "O 67%, S 33%", "motion": "shifts SO₄ groups"}, {"frequency_cm-1": 185, "symmetry": "Bu (⊥ b)", "relative_intensity": 7, "raman_active": false, "kinetic_energy": "Ca 53%, O 31%"}, {"frequency_cm-1": 190, "symmetry": "Bg", "relative_intensity": null, "raman_active": true, "kinetic_energy": "O 72%, S 28%", "motion": "shifts SO₄ groups"}, {"frequency_cm-1": 217, "symmetry": "Au (∥ b)", "relative_intensity": 0, "raman_active": false, "kinetic_energy": "O 77%, Ca 16%", "motion": "turns SO₄ groups"}, {"frequency_cm-1": 231, "symmetry": "Au (∥ b)", "relative_intensity": 21, "raman_active": false, "kinetic_energy": "O 44%, Ni 39%"}, {"frequency_cm-1": 248, "symmetry": "Bu (⊥ b)", "relative_intensity": 11, "raman_active": false, "kinetic_energy": "Ni 65%, O 21%"}, {"frequency_cm-1": 264, "symmetry": "Bg", "relative_intensity": null, "raman_active": true, "kinetic_energy": "O 98%", "motion": "turns SO₄ groups"}, {"frequency_cm-1": 286, "symmetry": "Bu (⊥ b)", "relative_intensity": 8, "raman_active": false, "kinetic_energy": "Ca 74%"}, {"frequency_cm-1": 306, "symmetry": "Ag", "relative_intensity": null, "raman_active": true, "kinetic_energy": "O 85%, S 15%", "motion": "turns SO₄ groups"}, {"frequency_cm-1": 334, "symmetry": "Bu (⊥ b)", "relative_intensity": 7, "raman_active": false, "kinetic_energy": "O 48%, Ni 47%", "motion": "stretches Ni–O"}, {"frequency_cm-1": 442, "symmetry": "Ag", "relative_intensity": null, "raman_active": true, "kinetic_energy": "O 100%", "motion": "bends SO₄ groups"}, {"frequency_cm-1": 456, "symmetry": "Bu (⊥ b)", "relative_intensity": 3, "raman_active": false, "kinetic_energy": "O 97%", "motion": "bends SO₄ groups"}, {"frequency_cm-1": 488, "symmetry": "Au (∥ b)", "relative_intensity": 0, "raman_active": false, "kinetic_energy": "O 99%", "motion": "bends SO₄ groups"}, {"frequency_cm-1": 493, "symmetry": "Bg", "relative_intensity": null, "raman_active": true, "kinetic_energy": "O 100%", "motion": "bends SO₄ groups"}, {"frequency_cm-1": 591, "symmetry": "Bu (⊥ b)", "relative_intensity": 6, "raman_active": false, "kinetic_energy": "O 74%, S 25%", "motion": "bends SO₄ groups"}, {"frequency_cm-1": 594, "symmetry": "Bg", "relative_intensity": null, "raman_active": true, "kinetic_energy": "O 73%, S 27%", "motion": "bends SO₄ groups"}, {"frequency_cm-1": 595, "symmetry": "Au (∥ b)", "relative_intensity": 4, "raman_active": false, "kinetic_energy": "O 70%, S 28%", "motion": "bends SO₄ groups"}, {"frequency_cm-1": 595, "symmetry": "Ag", "relative_intensity": null, "raman_active": true, "kinetic_energy": "O 75%, S 25%", "motion": "bends SO₄ groups"}, {"frequency_cm-1": 665, "symmetry": "Bu (⊥ b)", "relative_intensity": 13, "raman_active": false, "kinetic_energy": "O 75%, S 23%", "motion": "bends SO₄ groups"}, {"frequency_cm-1": 682, "symmetry": "Ag", "relative_intensity": null, "raman_active": true, "kinetic_energy": "O 84%, S 16%", "motion": "bends SO₄ groups"}, {"frequency_cm-1": 990, "symmetry": "Bu (⊥ b)", "relative_intensity": 10, "raman_active": false, "kinetic_energy": "O 93%", "motion": "stretches S–O"}, {"frequency_cm-1": 997, "symmetry": "Ag", "relative_intensity": null, "raman_active": true, "kinetic_energy": "O 93%", "motion": "stretches S–O"}, {"frequency_cm-1": 1018, "symmetry": "Bg", "relative_intensity": null, "raman_active": true, "kinetic_energy": "O 57%, S 43%", "motion": "stretches S–O antisymmetrically"}, {"frequency_cm-1": 1025, "symmetry": "Au (∥ b)", "relative_intensity": 100, "raman_active": false, "kinetic_energy": "O 55%, S 45%", "motion": "stretches S–O antisymmetrically"}, {"frequency_cm-1": 1101, "symmetry": "Bu (⊥ b)", "relative_intensity": 74, "raman_active": false, "kinetic_energy": "O 62%, S 38%", "motion": "stretches S–O antisymmetrically"}, {"frequency_cm-1": 1118, "symmetry": "Ag", "relative_intensity": null, "raman_active": true, "kinetic_energy": "O 63%, S 37%", "motion": "stretches S–O antisymmetrically"}, {"frequency_cm-1": 1191, "symmetry": "Bu (⊥ b)", "relative_intensity": 70, "raman_active": false, "kinetic_energy": "O 60%, S 40%", "motion": "stretches S–O antisymmetrically"}, {"frequency_cm-1": 1256, "symmetry": "Ag", "relative_intensity": null, "raman_active": true, "kinetic_energy": "O 56%, S 44%", "motion": "stretches S–O antisymmetrically"}]}, "structure": {"cell": {"a": 7.978, "b": 5.217, "c": 6.996, "beta": 92.4}, "sites": [["Ca", "2a", 0, 0, 0], ["Ni", "2c", 0, 0, 0.5], ["S", "4i", 0.3636, 0, 0.7251], ["O", "4i", 0.248, 0, 0.5589], ["O", "4i", 0.2827, 0, 0.91], ["O", "8j", 0.0272, 0.2667, 0.2799]], "relaxed_in": "r²SCAN+U (U = 2.4 eV on Ni)", "starting_structure": "a calculated one from the Alexandria database"}, "ground_state": {"method": "r²SCAN+U", "program": "dft", "energy_above_hull_meV_per_atom": 15, "magnetic_order": "antiferromagnetic"}, "notes_on_the_results": {"notes": ["The Born charges, as means over directions and each element's atoms, are 2.58 for Ca, 2.30 for Ni, 3.79 for S and −1.56 for O. A line's dipole needn't follow from the mean Born charges, since their principal values run from −2.75 to −0.88 for O.", "The lowest vibration at Γ, at 27i cm⁻¹, is too near zero to tell whether the crystal would distort."]}, "run_times": {"this_property": ["r²SCAN+U finite-difference Γ-point phonons with their ground state (24 atoms, 32 k-points, spin-polarised): 4.6 min on 16 vCPUs (AMD EPYC).", "r²SCAN+U single point with Berry-phase polarisation, 37 runs (24 atoms, 60 k-points, spin-polarised): 11 to 29 s each on 16 vCPUs (AMD EPYC), summing to 14 min.", "HSE06 single point (24 atoms, 12 k-points, spin-polarised): 18 s on 16 vCPUs (AMD EPYC).", "HSE06 DFPT permittivity and Born charges with their ground state (24 atoms, 12 k-points, further k-points of its own for the field's response, spin-polarised): 98 s on 32 vCPUs (AMD EPYC).", "Together these used 5.9 vCPU-hours."]}}